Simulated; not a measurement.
{"material": "NbZn₃ on 4H-SiC(000-1)", "family": "contacts to silicon carbide", "design": {"semiconductor": "4H-SiC", "face": "(000-1)", "contact": "NbZn3"}, "name": "NbZn₃ on 4H-SiC(000-1)", "semiconductor": "4H-SiC", "semiconductor_face": "(000-1)", "contact": "NbZn3", "contact_structure": "relaxed from COD 2310977", "contact_space_group": "Pm-3m", "spin": "none, so any magnetic order is left out", "terminating_element": null, "segregated_element": null, "method": "Periodic cells of alternating semiconductor and contact, each with two interfaces and its own orientation of the contact, which takes the strain. The learned potential PET-MAD chose each cell's endings and arrangement. Our DFT code then relaxed all but the semiconductor's middle in r²SCAN (PAW, 480 eV). A barrier joins r²SCAN's Fermi level to the bulk's HSE06 band edges through the electrostatic potential in that middle, with spin–orbit coupling in the valence edge. It is the named face's, and the interface energy is the mean of that face's and the opposite one's. The interface energy is against the bulk semiconductor and the strained contact, whose strain energy is the learned potential's, at the chemical potentials given, which are in the middle of any range that is left free, and against the pure element for any added atoms. That with no reservoir has each cell at the potentials that favour it least, of those that the two crystals allow. A relaxation has settled once its forces are under 0.12 eV/Å and the next step promises under 0.03 eV, or once they are under 0.35 eV/Å and two steps have gained under 0.03 eV.", "check_against_measurements": {"summary": "This method failed its comparison with measurements on such contacts. Against 8 published barriers of cleanly laid or reacted contacts on bare 6H-SiC, it was 0.39 eV off (root mean square), and 0.18 eV too high on average. Seven more, on oxygen-covered 3C-SiC, were 0.71 eV too low. Over all 15, the difference between two contacts was 0.51 eV off, which is worse than the 0.41 eV of predicting none, and had the right sign in only 12 of 23 pairs that differ by 0.2 eV or more. Most compounds, and interface energies, are unchecked. The calculated gaps are 0.11 to 0.14 eV under the measured ones in Hara's thesis (Kyoto University). So these values are this method's, and aren't known to be a real contact's.", "properties": {}}, "notes": ["on this polar face the barrier is rough, as the potential's slope in the semiconductor's middle is followed in a straight line to the face", "every interface is clean and at 0 K; the search lets the outer 3 to 4 Å of each crystal mix, which for a reactive metal can take up most or all of the contact, as that may be only 11 Å thick", "the search is short and can miss the lowest arrangement, and the barriers have no image lowering or band bending", "the k-mesh is shifted to leave out the zone's centre, so states at a band's very edge aren't sampled; a negative barrier means that the Fermi level lies in the band, and its size is rough", "VASP supplied the band edges' small steps from the k-mesh to the true extrema, and the spin–orbit shift", "the search could add or remove outer atoms, so the element that meets the contact needn't be the one that usually ends this face"], "caution": "Some of these results are doubtful; see the notes after them.", "electron_barrier_eV": 1.89, "hole_barrier_eV": 1.25, "hse06_band_gap_eV": 3.14, "interface_energy_J_per_m2": 1.69, "interface_energy_with_no_reservoir_J_per_m2": 2.0, "values_are": "means over the cells", "cells_without_a_result": 0, "barrier_standard_error_eV": 0.66, "barrier_standard_error_is": "from these cells' scatter", "chemical_potentials_against_the_elements_eV": {"Si": -0.36, "C": -0.36, "Nb": -0.41, "Zn": -0.14}, "cells": [{"contact_face": "(100)", "contact_strains_percent": [0.3, -3.5], "area_angstrom2": 73.7, "formula": "C72Nb19Si81Zn51", "electron_barrier_eV": 1.07, "hole_barrier_eV": 2.07, "interface_energy_J_per_m2": 1.65, "rough_electron_barrier_at_the_opposite_face_eV": 1.11, "k_mesh": [6, 2, 1], "largest_force_eV_per_angstrom": 0.089, "relaxation_settled": true, "thickest_mixed_layer_angstrom": 0.0, "contact_atoms": 70, "contact_atoms_over_3.6_angstrom_from_the_semiconductors": 50, "structure_from_the_learned_potential": {"lattice_angstrom": [[4.614, 2.664, 0.0], [-9.227, 10.655, 0.0], [0.915, -2.498, 36.121]], "species": ["Zn", "Zn", "Zn", "Zn", "Zn", "Zn", "Zn", "Zn", "Zn", "Zn", "Zn", "Zn", "Zn", "Zn", "Zn", "Zn", "Nb", "Nb", "Nb", "Nb", "Si", "Si", "Si", "Si", "Si", "Si", "Si", "Si", "Si", "C", "C", "C", "C", "C", "C", "C", "C", "C", "Si", "Si", "Si", "Si", "Si", "Si", "Si", "Si", "Si", "C", "C", "C", "C", "C", "C", "C", "C", "C", "Si", "Si", "Si", "Si", "Si", "Si", "Si", "Si", "Si", "C", "C", "C", "C", "C", "C", "C", "C", "C", "Si", "Si", "Si", "Si", "Si", "Si", "Si", "Si", "Si", "C", "C", "C", "C", "C", "C", "C", "C", "C", "Si", "Si", "Si", "Si", "Si", "Si", "Si", "Si", "Si", "C", "C", "C", "C", "C", "C", "C", "C", "C", "Si", "Si", "Si", "Si", "Si", "Si", "Si", "Si", "Si", "C", "C", "C", "C", "C", "C", "C", "C", "C", "Si", "Si", "Si", "Si", "Si", "Si", "Si", "Si", "Si", "C", "C", "C", "C", "C", "C", "C", "C", "C", "Si", "Si", "Si", "Si", "Si", "Si", "Si", "Si", "Si", "C", "C", "C", "C", "C", "C", "C", "C", "C", "Si", "Si", "Si", "Si", "Si", "Si", "Si", "Si", "Si", "Nb", "Nb", "Nb", "Nb", "Zn", "Nb", "Zn", "Zn", "Zn", "Zn", "Zn", "Zn", "Zn", "Zn", "Zn", "Zn", "Zn", "Zn", "Zn", "Zn", "Zn", "Zn", "Zn", "Zn", "Zn", "Nb", "Nb", "Nb", "Nb", "Nb", "Zn", "Zn", "Zn", "Zn", "Zn", "Zn", "Zn", "Zn", "Zn", "Zn", "Zn", "Zn", "Zn", "Zn", "Zn", "Nb", "Nb", "Nb", "Nb", "Nb"], "cartesian_positions_angstrom": [[-8.052, 9.715, -14.659], [-0.226, 1.498, -14.663], [2.016, 2.771, -14.674], [-5.83, 11.018, -14.667], [-4.494, 8.638, -14.57], [0.618, 5.112, -14.57], [-1.656, 3.796, -14.558], [-2.161, 9.988, -14.559], [-0.788, 7.521, -14.402], [-3.112, 6.219, -14.4], [-4.23, 10.87, -12.716], [2.675, 4.239, -12.729], [-9.039, 10.777, -12.659], [-1.384, 5.829, -12.56], [-4.876, 6.552, -12.564], [-6.847, 12.043, -12.576], [-6.248, 9.057, -12.456], [0.104, 3.385, -12.455], [-3.321, 3.917, -12.415], [-2.889, 8.502, -12.408], [-3.105, 10.655, -10.419], [-1.554, 2.641, -10.421], [-0.026, 5.345, -10.407], [-4.612, 7.962, -10.404], [1.568, 2.632, -10.375], [-6.165, 10.699, -10.377], [-3.068, 5.411, -10.375], [-1.463, 7.96, -10.375], [-4.626, 13.312, -10.314], [-0.002, 3.548, -9.841], [-6.157, 8.882, -9.84], [-3.078, 3.571, -9.835], [-3.062, 8.871, -9.832], [-4.622, 11.538, -9.724], [3.066, 3.55, -9.725], [-7.698, 11.539, -9.695], [-1.524, 6.218, -9.699], [-4.606, 6.23, -9.697], [-3.081, 3.568, -7.907], [-3.067, 8.871, -7.906], [-0.0, 3.55, -7.906], [-6.156, 8.884, -7.905], [-4.614, 11.542, -7.85], [3.073, 3.556, -7.851], [-1.531, 6.218, -7.839], [-7.689, 11.545, -7.832], [-4.61, 6.224, -7.838], [1.524, 4.453, -7.28], [-4.612, 9.752, -7.279], [-1.538, 4.43, -7.272], [-1.548, 9.776, -7.271], [-7.683, 9.761, -7.25], [-0.004, 1.789, -7.251], [0.01, 7.107, -7.244], [-3.07, 7.114, -7.244], [-6.148, 12.435, -7.233], [-0.002, 1.784, -5.35], [-7.685, 9.764, -5.349], [-6.15, 12.434, -5.342], [-6.157, 7.11, -5.359], [-4.613, 9.761, -5.363], [0.007, 7.104, -5.348], [-3.073, 7.111, -5.348], [1.532, 4.446, -5.363], [-1.537, 4.434, -5.36], [1.536, 0.888, -4.723], [-6.148, 8.88, -4.724], [-4.611, 11.538, -4.726], [-4.616, 6.22, -4.728], [-3.076, 8.884, -4.724], [-3.072, 3.551, -4.724], [-1.536, 6.213, -4.728], [3.072, 3.558, -4.726], [0.001, 3.556, -4.724], [1.538, 0.888, -2.832], [-6.152, 8.879, -2.832], [-4.614, 11.543, -2.832], [-4.614, 6.215, -2.832], [-3.076, 8.879, -2.832], [-3.076, 3.552, -2.832], [-1.538, 6.215, -2.832], [3.076, 3.552, -2.832], [0.0, 3.552, -2.832], [-6.152, 10.655, -2.209], [-4.614, 7.991, -2.209], [-3.076, 10.655, -2.209], [-3.076, 5.327, -2.209], [-1.538, 7.991, -2.209], [-1.538, 2.664, -2.209], [0.0, 5.327, -2.209], [0.0, 0.0, -2.209], [1.538, 2.664, -2.209], [-6.152, 10.655, -0.315], [-4.614, 7.991, -0.315], [-3.076, 10.655, -0.315], [-3.076, 5.327, -0.315], [-1.538, 7.991, -0.315], [-1.538, 2.664, -0.315], [0.0, 5.327, -0.315], [0.0, 0.0, -0.315], [1.538, 2.664, -0.315], [1.538, 0.888, 0.315], [-6.152, 8.879, 0.315], [-4.614, 11.543, 0.315], [-4.614, 6.215, 0.315], [-3.076, 8.879, 0.315], [-3.076, 3.552, 0.315], [-1.538, 6.215, 0.315], [3.076, 3.552, 0.315], [0.0, 3.552, 0.315], [1.538, 0.888, 2.203], [-6.152, 8.879, 2.203], [-4.614, 11.543, 2.203], [-4.614, 6.215, 2.203], [-3.076, 8.879, 2.203], [-3.076, 3.552, 2.203], [-1.538, 6.215, 2.203], [3.076, 3.552, 2.203], [0.0, 3.552, 2.203], [0.0, 1.776, 2.826], [-7.69, 9.767, 2.826], [-6.152, 12.431, 2.826], [-6.152, 7.103, 2.826], [-4.614, 9.767, 2.826], [0.0, 7.103, 2.826], [-3.076, 7.103, 2.826], [1.538, 4.44, 2.826], [-1.538, 4.44, 2.826], [-0.008, 1.772, 4.737], [-7.695, 9.775, 4.713], [-6.153, 12.436, 4.742], [-6.16, 7.104, 4.705], [-4.604, 9.762, 4.708], [-0.004, 7.11, 4.712], [-3.079, 7.097, 4.712], [1.543, 4.43, 4.736], [-1.529, 4.433, 4.711], [1.528, 0.893, 5.374], [-6.151, 8.886, 5.31], [-4.609, 11.536, 5.348], [-4.631, 6.23, 5.349], [-3.069, 8.863, 5.35], [-3.074, 3.554, 5.327], [-1.536, 6.206, 5.334], [3.079, 3.553, 5.437], [0.003, 3.542, 5.377], [-6.149, 8.897, 7.169], [-3.094, 3.582, 7.19], [-1.54, 6.194, 7.207], [-4.598, 11.504, 7.226], [1.526, 0.885, 7.264], [-4.649, 6.253, 7.236], [-3.053, 8.843, 7.24], [0.001, 3.551, 7.272], [3.084, 3.555, 7.383], [-3.115, 5.374, 7.791], [-3.023, 10.609, 7.793], [-6.16, 10.665, 7.829], [0.015, 5.318, 7.83], [-4.625, 8.055, 7.87], [-1.526, 7.931, 7.881], [-1.563, 2.74, 7.937], [-4.582, 13.241, 7.947], [1.525, 2.65, 7.958], [-3.416, 5.309, 9.649], [-2.722, 10.667, 9.65], [0.203, 5.478, 9.704], [-6.338, 10.508, 9.707], [-4.915, 8.416, 9.734], [-1.218, 7.573, 9.741], [-1.945, 3.233, 9.768], [-4.166, 12.758, 9.775], [1.522, 2.653, 9.87], [-1.677, 5.504, 11.473], [-4.46, 10.472, 11.479], [-5.38, 6.666, 11.517], [1.791, 4.488, 11.642], [-3.069, 7.988, 11.626], [1.295, 0.847, 11.659], [3.488, 2.344, 11.679], [-0.401, 2.988, 11.691], [0.575, 6.925, 12.027], [-6.718, 9.065, 12.035], [-0.768, 1.337, 13.634], [-3.524, 6.167, 13.624], [-2.606, 9.811, 13.628], [-4.856, 8.52, 13.649], [-1.274, 7.454, 13.652], [-2.164, 3.689, 13.66], [-3.976, 12.298, 13.667], [0.068, 4.995, 13.687], [-6.207, 10.998, 13.692], [1.541, 2.673, 13.694], [-0.327, 3.183, 15.64], [3.404, 2.16, 15.626], [-3.061, 7.981, 15.601], [0.586, 6.908, 15.596], [-6.722, 9.07, 15.571], [1.972, 4.534, 15.627], [1.096, 0.822, 15.627], [-5.367, 6.647, 15.625], [-1.721, 5.567, 15.651], [-4.412, 10.402, 15.639], [-2.171, 3.711, 17.643], [1.53, 2.697, 17.605], [-4.891, 8.519, 17.576], [-1.222, 7.421, 17.607], [-3.971, 12.277, 17.573], [-0.789, 1.36, 17.604], [-6.281, 10.941, 17.576], [-3.525, 6.094, 17.608], [0.139, 5.053, 17.641], [-2.58, 9.855, 17.575], [-0.332, 3.2, 19.66], [3.394, 2.143, 19.565], [-3.064, 7.984, 19.57], [0.605, 6.895, 19.66], [-6.73, 9.074, 19.547], [1.978, 4.526, 19.647], [1.074, 0.831, 19.517], [-5.362, 6.635, 19.521], [-1.706, 5.571, 19.639], [-4.419, 10.408, 19.516]]}, "structure_relaxed_in_r2scan": {"lattice_angstrom": [[4.614, 2.664, 0.0], [-9.227, 10.655, 0.0], [0.89, -2.516, 36.107]], "species": ["Zn", "Zn", "Zn", "Zn", "Zn", "Zn", "Zn", "Zn", "Zn", "Zn", "Zn", "Zn", "Zn", "Zn", "Zn", "Zn", "Nb", "Nb", "Nb", "Nb", "Si", "Si", "Si", "Si", "Si", "Si", "Si", "Si", "Si", "C", "C", "C", "C", "C", "C", "C", "C", "C", "Si", "Si", "Si", "Si", "Si", "Si", "Si", "Si", "Si", "C", "C", "C", "C", "C", "C", "C", "C", "C", "Si", "Si", "Si", "Si", "Si", "Si", "Si", "Si", "Si", "C", "C", "C", "C", "C", "C", "C", "C", "C", "Si", "Si", "Si", "Si", "Si", "Si", "Si", "Si", "Si", "C", "C", "C", "C", "C", "C", "C", "C", "C", "Si", "Si", "Si", "Si", "Si", "Si", "Si", "Si", "Si", "C", "C", "C", "C", "C", "C", "C", "C", "C", "Si", "Si", "Si", "Si", "Si", "Si", "Si", "Si", "Si", "C", "C", "C", "C", "C", "C", "C", "C", "C", "Si", "Si", "Si", "Si", "Si", "Si", "Si", "Si", "Si", "C", "C", "C", "C", "C", "C", "C", "C", "C", "Si", "Si", "Si", "Si", "Si", "Si", "Si", "Si", "Si", "C", "C", "C", "C", "C", "C", "C", "C", "C", "Si", "Si", "Si", "Si", "Si", "Si", "Si", "Si", "Si", "Nb", "Nb", "Nb", "Nb", "Zn", "Nb", "Zn", "Zn", "Zn", "Zn", "Zn", "Zn", "Zn", "Zn", "Zn", "Zn", "Zn", "Zn", "Zn", "Zn", "Zn", "Zn", "Zn", "Zn", "Zn", "Nb", "Nb", "Nb", "Nb", "Nb", "Zn", "Zn", "Zn", "Zn", "Zn", "Zn", "Zn", "Zn", "Zn", "Zn", "Zn", "Zn", "Zn", "Zn", "Zn", "Nb", "Nb", "Nb", "Nb", "Nb"], "cartesian_positions_angstrom": [[-7.997, 9.684, -14.639], [-0.225, 1.552, -14.635], [2.039, 2.798, -14.631], [-5.786, 11.021, -14.631], [-4.469, 8.637, -14.564], [0.628, 5.132, -14.562], [-1.656, 3.808, -14.554], [-2.144, 9.984, -14.557], [-0.751, 7.535, -14.457], [-3.081, 6.242, -14.456], [-4.132, 10.751, -12.74], [2.63, 4.362, -12.738], [-9.169, 10.689, -12.714], [-1.332, 5.785, -12.628], [-4.885, 6.614, -12.629], [-6.976, 11.954, -12.582], [-6.223, 9.067, -12.438], [0.122, 3.399, -12.436], [-3.373, 4.051, -12.428], [-2.792, 8.374, -12.43], [-3.113, 10.649, -10.433], [-1.564, 2.638, -10.432], [-0.026, 5.354, -10.412], [-4.606, 7.96, -10.413], [1.561, 2.629, -10.391], [-6.172, 10.696, -10.392], [-3.056, 5.441, -10.362], [-1.431, 7.955, -10.364], [-4.629, 13.312, -10.362], [-0.005, 3.551, -9.84], [-6.156, 8.879, -9.84], [-3.075, 3.583, -9.825], [-3.05, 8.868, -9.826], [-4.626, 11.536, -9.729], [3.062, 3.548, -9.729], [-7.708, 11.535, -9.701], [-1.508, 6.221, -9.668], [-4.596, 6.242, -9.668], [-3.083, 3.568, -7.903], [-3.067, 8.868, -7.903], [-0.006, 3.548, -7.907], [-6.159, 8.879, -7.907], [-4.618, 11.537, -7.862], [3.067, 3.553, -7.861], [-1.526, 6.217, -7.823], [-7.695, 11.542, -7.842], [-4.608, 6.228, -7.823], [1.521, 4.45, -7.273], [-4.614, 9.749, -7.274], [-1.538, 4.427, -7.257], [-1.55, 9.777, -7.257], [-7.688, 9.758, -7.247], [-0.008, 1.785, -7.247], [0.012, 7.108, -7.226], [-3.067, 7.113, -7.226], [-6.153, 12.431, -7.232], [-0.004, 1.782, -5.353], [-7.687, 9.762, -5.352], [-6.153, 12.431, -5.346], [-6.16, 7.109, -5.354], [-4.616, 9.759, -5.362], [0.006, 7.103, -5.341], [-3.073, 7.111, -5.342], [1.529, 4.443, -5.362], [-1.538, 4.43, -5.354], [1.533, 0.886, -4.722], [-6.151, 8.879, -4.721], [-4.614, 11.538, -4.725], [-4.617, 6.22, -4.722], [-3.078, 8.883, -4.718], [-3.074, 3.55, -4.718], [-1.537, 6.211, -4.722], [3.071, 3.555, -4.725], [-0.0, 3.553, -4.721], [1.538, 0.888, -2.832], [-6.152, 8.879, -2.832], [-4.614, 11.543, -2.832], [-4.614, 6.215, -2.832], [-3.076, 8.879, -2.832], [-3.076, 3.552, -2.832], [-1.538, 6.215, -2.832], [3.076, 3.552, -2.832], [0.0, 3.552, -2.832], [-6.152, 10.655, -2.209], [-4.614, 7.991, -2.209], [-3.076, 10.655, -2.209], [-3.076, 5.327, -2.209], [-1.538, 7.991, -2.209], [-1.538, 2.664, -2.209], [0.0, 5.327, -2.209], [0.0, 0.0, -2.209], [1.538, 2.664, -2.209], [-6.152, 10.655, -0.315], [-4.614, 7.991, -0.315], [-3.076, 10.655, -0.315], [-3.076, 5.327, -0.315], [-1.538, 7.991, -0.315], [-1.538, 2.664, -0.315], [0.0, 5.327, -0.315], [0.0, 0.0, -0.315], [1.538, 2.664, -0.315], [1.538, 0.888, 0.315], [-6.152, 8.879, 0.315], [-4.614, 11.543, 0.315], [-4.614, 6.215, 0.315], [-3.076, 8.879, 0.315], [-3.076, 3.552, 0.315], [-1.538, 6.215, 0.315], [3.076, 3.552, 0.315], [0.0, 3.552, 0.315], [1.538, 0.888, 2.203], [-6.152, 8.879, 2.203], [-4.614, 11.543, 2.203], [-4.614, 6.215, 2.203], [-3.076, 8.879, 2.203], [-3.076, 3.552, 2.203], [-1.538, 6.215, 2.203], [3.076, 3.552, 2.203], [0.0, 3.552, 2.203], [0.0, 1.776, 2.826], [-7.69, 9.767, 2.826], [-6.152, 12.431, 2.826], [-6.152, 7.103, 2.826], [-4.614, 9.767, 2.826], [0.0, 7.103, 2.826], [-3.076, 7.103, 2.826], [1.538, 4.44, 2.826], [-1.538, 4.44, 2.826], [-0.009, 1.775, 4.739], [-7.694, 9.775, 4.715], [-6.154, 12.436, 4.745], [-6.16, 7.104, 4.707], [-4.606, 9.762, 4.71], [-0.006, 7.112, 4.713], [-3.08, 7.099, 4.714], [1.542, 4.433, 4.739], [-1.53, 4.436, 4.713], [1.525, 0.893, 5.37], [-6.151, 8.886, 5.31], [-4.609, 11.536, 5.344], [-4.633, 6.232, 5.347], [-3.07, 8.863, 5.349], [-3.076, 3.559, 5.325], [-1.536, 6.209, 5.331], [3.079, 3.556, 5.434], [0.001, 3.545, 5.372], [-6.152, 8.897, 7.173], [-3.098, 3.588, 7.191], [-1.541, 6.205, 7.208], [-4.604, 11.507, 7.225], [1.528, 0.89, 7.268], [-4.649, 6.256, 7.238], [-3.06, 8.849, 7.244], [-0.0, 3.563, 7.274], [3.075, 3.561, 7.386], [-3.115, 5.384, 7.786], [-3.03, 10.614, 7.788], [-6.163, 10.667, 7.822], [0.012, 5.329, 7.823], [-4.63, 8.053, 7.868], [-1.53, 7.943, 7.88], [-1.564, 2.75, 7.933], [-4.59, 13.247, 7.941], [1.518, 2.656, 7.954], [-3.384, 5.289, 9.651], [-2.74, 10.691, 9.649], [0.202, 5.506, 9.701], [-6.318, 10.482, 9.703], [-4.918, 8.404, 9.734], [-1.216, 7.586, 9.74], [-1.935, 3.213, 9.763], [-4.188, 12.795, 9.763], [1.519, 2.656, 9.868], [-1.666, 5.524, 11.476], [-4.455, 10.463, 11.476], [-5.36, 6.659, 11.537], [1.8, 4.486, 11.621], [-3.055, 7.992, 11.675], [1.299, 0.833, 11.632], [3.491, 2.318, 11.702], [-0.398, 3.004, 11.71], [0.595, 6.928, 12.046], [-6.713, 9.052, 12.047], [-0.761, 1.332, 13.642], [-3.511, 6.172, 13.648], [-2.603, 9.802, 13.646], [-4.855, 8.517, 13.681], [-1.259, 7.456, 13.686], [-2.139, 3.684, 13.689], [-3.988, 12.298, 13.688], [0.098, 4.984, 13.699], [-6.223, 10.997, 13.701], [1.547, 2.665, 13.694], [-0.31, 3.184, 15.643], [3.403, 2.147, 15.637], [-3.056, 7.987, 15.62], [0.61, 6.908, 15.611], [-6.734, 9.068, 15.599], [1.996, 4.524, 15.636], [1.095, 0.808, 15.639], [-5.362, 6.656, 15.619], [-1.7, 5.575, 15.636], [-4.423, 10.398, 15.623], [-2.16, 3.717, 17.625], [1.54, 2.681, 17.603], [-4.896, 8.53, 17.588], [-1.216, 7.433, 17.596], [-3.974, 12.261, 17.59], [-0.777, 1.349, 17.609], [-6.274, 10.916, 17.595], [-3.52, 6.105, 17.596], [0.147, 5.054, 17.626], [-2.587, 9.86, 17.586], [-0.328, 3.203, 19.622], [3.393, 2.14, 19.551], [-3.056, 7.98, 19.548], [0.614, 6.892, 19.619], [-6.723, 9.072, 19.577], [1.99, 4.517, 19.623], [1.076, 0.823, 19.526], [-5.354, 6.634, 19.522], [-1.703, 5.579, 19.618], [-4.408, 10.406, 19.564]]}}, {"contact_face": "(111)", "contact_strains_percent": [-3.5, -3.5], "area_angstrom2": 24.6, "formula": "C27Nb5Si27Zn18", "electron_barrier_eV": 3.19, "hole_barrier_eV": -0.05, "interface_energy_J_per_m2": 1.52, "rough_electron_barrier_at_the_opposite_face_eV": 0.91, "k_mesh": [6, 6, 1], "largest_force_eV_per_angstrom": 0.053, "relaxation_settled": true, "thickest_mixed_layer_angstrom": 0.0, "contact_atoms": 23, "contact_atoms_over_3.6_angstrom_from_the_semiconductors": 16, "structure_from_the_learned_potential": {"lattice_angstrom": [[4.614, 2.664, 0.0], [-4.614, 2.664, 0.0], [-1.55, 0.884, 36.329]], "species": ["Nb", "Zn", "Zn", "Zn", "Zn", "Zn", "Zn", "Nb", "Si", "Si", "Si", "C", "C", "C", "Si", "Si", "Si", "C", "C", "C", "Si", "Si", "Si", "C", "C", "C", "Si", "Si", "Si", "C", "C", "C", "Si", "Si", "Si", "C", "C", "C", "Si", "Si", "Si", "C", "C", "C", "Si", "Si", "Si", "C", "C", "C", "Si", "Si", "Si", "C", "C", "C", "Si", "Si", "Si", "C", "C", "C", "Zn", "Zn", "Zn", "Zn", "Zn", "Zn", "Nb", "Zn", "Zn", "Nb", "Zn", "Zn", "Zn", "Nb", "Zn"], "cartesian_positions_angstrom": [[0.008, 3.555, -14.972], [-2.303, 2.232, -14.895], [0.022, 0.891, -14.895], [2.31, 2.214, -14.894], [1.542, 3.536, -12.71], [-0.738, 4.891, -12.713], [-0.775, 2.242, -12.711], [-3.068, 3.558, -12.47], [4.588, 2.66, -10.381], [1.546, 2.693, -10.38], [-1.518, 2.647, -10.381], [-3.075, 3.555, -9.828], [0.0, 3.555, -9.74], [-1.537, 0.891, -9.724], [-3.076, 3.555, -7.896], [-0.0, 3.554, -7.861], [-1.538, 0.891, -7.856], [0.007, 1.775, -7.255], [-1.545, 4.437, -7.254], [-3.078, 1.787, -7.255], [0.004, 1.776, -5.354], [1.538, 4.446, -5.354], [-1.541, 4.439, -5.353], [1.538, 0.89, -4.719], [-1.538, 0.89, -4.727], [0.0, 3.553, -4.726], [1.538, 0.888, -2.832], [-1.538, 0.888, -2.832], [0.0, 3.552, -2.832], [-1.538, 2.664, -2.209], [0.0, 0.0, -2.209], [1.538, 2.664, -2.209], [-1.538, 2.664, -0.315], [0.0, 0.0, -0.315], [1.538, 2.664, -0.315], [1.538, 0.888, 0.315], [-1.538, 0.888, 0.315], [0.0, 3.552, 0.315], [1.538, 0.888, 2.203], [-1.538, 0.888, 2.203], [0.0, 3.552, 2.203], [0.0, 1.776, 2.826], [1.538, 4.44, 2.826], [-1.538, 4.44, 2.826], [-0.0, 1.775, 4.73], [1.538, 4.439, 4.73], [-1.538, 4.439, 4.73], [1.538, 0.887, 5.353], [-1.539, 0.887, 5.354], [-0.001, 3.55, 5.352], [-1.538, 0.884, 7.26], [-0.001, 3.549, 7.258], [-3.076, 3.549, 7.259], [1.536, 2.661, 7.865], [0.0, -0.003, 7.865], [-1.538, 2.66, 7.866], [0.002, -0.003, 9.787], [-1.538, 2.656, 9.787], [1.535, 2.66, 9.788], [-3.079, 3.544, 10.364], [-1.539, 0.887, 10.364], [0.003, 3.546, 10.364], [-2.85, 3.665, 12.322], [-0.218, 3.687, 12.323], [3.062, 3.29, 12.323], [0.746, 0.429, 14.511], [0.783, 3.093, 14.515], [-1.544, 1.792, 14.515], [3.071, 1.771, 14.575], [0.011, 4.434, 16.848], [2.298, 3.111, 16.849], [-0.004, 1.771, 16.825], [-2.315, 3.096, 16.85], [1.531, 1.772, 19.112], [-0.768, 3.098, 19.113], [1.534, 4.436, 19.159], [3.846, 3.113, 19.114]]}, "structure_relaxed_in_r2scan": {"lattice_angstrom": [[4.614, 2.664, 0.0], [-4.614, 2.664, 0.0], [-1.536, 0.878, 36.372]], "species": ["Nb", "Zn", "Zn", "Zn", "Zn", "Zn", "Zn", "Nb", "Si", "Si", "Si", "C", "C", "C", "Si", "Si", "Si", "C", "C", "C", "Si", "Si", "Si", "C", "C", "C", "Si", "Si", "Si", "C", "C", "C", "Si", "Si", "Si", "C", "C", "C", "Si", "Si", "Si", "C", "C", "C", "Si", "Si", "Si", "C", "C", "C", "Si", "Si", "Si", "C", "C", "C", "Si", "Si", "Si", "C", "C", "C", "Zn", "Zn", "Zn", "Zn", "Zn", "Zn", "Nb", "Zn", "Zn", "Nb", "Zn", "Zn", "Zn", "Nb", "Zn"], "cartesian_positions_angstrom": [[0.003, 3.558, -14.97], [-2.308, 2.238, -14.918], [0.013, 0.892, -14.912], [2.303, 2.216, -14.918], [1.545, 3.527, -12.73], [-0.745, 4.897, -12.726], [-0.788, 2.234, -12.729], [-3.074, 3.552, -12.436], [4.575, 2.649, -10.393], [1.548, 2.704, -10.394], [-1.504, 2.636, -10.394], [-3.074, 3.551, -9.856], [0.002, 3.551, -9.738], [-1.536, 0.888, -9.72], [-3.074, 3.552, -7.894], [0.002, 3.552, -7.86], [-1.536, 0.888, -7.854], [0.01, 1.773, -7.258], [-1.543, 4.434, -7.258], [-3.075, 1.785, -7.258], [0.006, 1.774, -5.352], [1.538, 4.446, -5.352], [-1.542, 4.436, -5.352], [1.538, 0.888, -4.725], [-1.537, 0.888, -4.736], [0.001, 3.552, -4.734], [1.538, 0.888, -2.832], [-1.538, 0.888, -2.832], [0.0, 3.552, -2.832], [-1.538, 2.664, -2.209], [0.0, 0.0, -2.209], [1.538, 2.664, -2.209], [-1.538, 2.664, -0.315], [0.0, 0.0, -0.315], [1.538, 2.664, -0.315], [1.538, 0.888, 0.315], [-1.538, 0.888, 0.315], [0.0, 3.552, 0.315], [1.538, 0.888, 2.203], [-1.538, 0.888, 2.203], [0.0, 3.552, 2.203], [0.0, 1.776, 2.826], [1.538, 4.44, 2.826], [-1.538, 4.44, 2.826], [-0.0, 1.775, 4.73], [1.538, 4.439, 4.73], [-1.538, 4.439, 4.73], [1.538, 0.888, 5.349], [-1.538, 0.887, 5.349], [-0.0, 3.552, 5.349], [-1.539, 0.885, 7.251], [-0.001, 3.549, 7.251], [-3.076, 3.548, 7.251], [1.536, 2.663, 7.861], [0.0, -0.0, 7.861], [-1.538, 2.662, 7.86], [0.001, 0.004, 9.777], [-1.538, 2.662, 9.776], [1.534, 2.667, 9.777], [-3.079, 3.548, 10.357], [-1.54, 0.89, 10.358], [0.002, 3.55, 10.358], [-2.84, 3.635, 12.314], [-0.204, 3.709, 12.314], [3.033, 3.288, 12.313], [0.742, 0.424, 14.51], [0.786, 3.098, 14.512], [-1.556, 1.796, 14.51], [3.067, 1.772, 14.626], [0.005, 4.437, 16.872], [2.302, 3.109, 16.876], [-0.003, 1.773, 16.847], [-2.31, 3.1, 16.875], [1.542, 1.773, 19.134], [-0.764, 3.104, 19.139], [1.543, 4.438, 19.171], [3.85, 3.111, 19.142]]}}, {"contact_face": "(110)", "contact_strains_percent": [5.1, -3.5], "area_angstrom2": 65.5, "formula": "C64Nb17Si72Zn49", "electron_barrier_eV": 1.41, "hole_barrier_eV": 1.73, "interface_energy_J_per_m2": 1.89, "rough_electron_barrier_at_the_opposite_face_eV": 1.52, "k_mesh": [6, 2, 1], "largest_force_eV_per_angstrom": 0.1, "relaxation_settled": true, "thickest_mixed_layer_angstrom": 0.0, "contact_atoms": 66, "contact_atoms_over_3.6_angstrom_from_the_semiconductors": 43, "structure_from_the_learned_potential": {"lattice_angstrom": [[4.614, 2.664, 0.0], [-6.152, 10.655, 0.0], [1.658, 1.847, 37.411]], "species": ["Zn", "Nb", "Nb", "Zn", "Zn", "Nb", "Zn", "Zn", "Zn", "Zn", "Zn", "Zn", "Zn", "Zn", "Zn", "Zn", "Nb", "Nb", "Si", "Si", "Si", "Si", "Si", "Si", "Si", "Si", "C", "C", "C", "C", "C", "C", "C", "C", "Si", "Si", "Si", "Si", "Si", "Si", "Si", "Si", "C", "C", "C", "C", "C", "C", "C", "C", "Si", "Si", "Si", "Si", "Si", "Si", "Si", "Si", "C", "C", "C", "C", "C", "C", "C", "C", "Si", "Si", "Si", "Si", "Si", "Si", "Si", "Si", "C", "C", "C", "C", "C", "C", "C", "C", "Si", "Si", "Si", "Si", "Si", "Si", "Si", "Si", "C", "C", "C", "C", "C", "C", "C", "C", "Si", "Si", "Si", "Si", "Si", "Si", "Si", "Si", "C", "C", "C", "C", "C", "C", "C", "C", "Si", "Si", "Si", "Si", "Si", "Si", "Si", "Si", "C", "C", "C", "C", "C", "C", "C", "C", "Si", "Si", "Si", "Si", "Si", "Si", "Si", "Si", "C", "C", "C", "C", "C", "C", "C", "C", "Si", "Si", "Si", "Si", "Si", "Si", "Si", "Si", "Zn", "Nb", "Zn", "Zn", "Nb", "Nb", "Zn", "Zn", "Zn", "Zn", "Zn", "Zn", "Nb", "Nb", "Nb", "Zn", "Zn", "Zn", "Zn", "Zn", "Zn", "Zn", "Zn", "Zn", "Zn", "Zn", "Zn", "Nb", "Nb", "Nb", "Zn", "Zn", "Zn", "Zn", "Zn", "Zn", "Zn", "Zn", "Zn", "Nb", "Nb", "Nb", "Zn", "Zn", "Zn", "Zn", "Zn", "Zn"], "cartesian_positions_angstrom": [[0.574, 7.44, -14.964], [0.424, 2.629, -15.153], [-3.665, 9.714, -15.153], [2.719, 3.967, -15.131], [-1.359, 11.032, -15.13], [-1.722, 6.117, -15.028], [-3.535, 12.17, -13.95], [-5.8, 10.861, -13.939], [-1.661, 3.52, -13.639], [-3.935, 7.464, -13.638], [0.624, 4.94, -13.482], [-1.564, 8.736, -13.473], [1.544, 8.0, -12.72], [-3.739, 9.888, -12.526], [0.535, 2.485, -12.525], [-0.824, 6.631, -12.48], [2.944, 3.634, -12.35], [-1.535, 11.395, -12.347], [-6.132, 10.668, -10.462], [-1.535, 2.723, -10.431], [-4.561, 7.968, -10.431], [0.023, 5.364, -10.405], [-1.498, 7.997, -10.406], [1.544, 7.997, -10.36], [1.498, 2.657, -10.336], [-3.105, 10.631, -10.337], [3.073, 3.566, -9.828], [-1.529, 11.537, -9.828], [-1.529, 6.223, -9.727], [0.014, 8.884, -9.74], [1.547, 6.229, -9.738], [-4.63, 11.538, -9.733], [-0.017, 3.592, -9.741], [-3.052, 8.85, -9.742], [3.074, 3.562, -7.915], [-1.532, 11.54, -7.915], [-1.532, 6.221, -7.849], [0.003, 8.882, -7.861], [1.54, 6.22, -7.86], [-4.622, 11.541, -7.863], [-0.011, 3.571, -7.862], [-3.067, 8.864, -7.862], [-3.07, 12.437, -7.286], [-4.616, 9.76, -7.265], [-0.01, 1.781, -7.265], [1.542, 4.438, -7.258], [-1.539, 9.775, -7.258], [0.003, 7.108, -7.235], [-1.542, 4.446, -7.232], [-3.074, 7.101, -7.233], [-3.072, 12.435, -5.371], [-0.004, 1.778, -5.36], [-1.539, 9.774, -5.357], [-4.616, 9.766, -5.361], [0.001, 7.106, -5.345], [-3.076, 7.105, -5.344], [1.541, 4.438, -5.356], [-1.538, 4.442, -5.344], [-1.54, 11.547, -4.726], [1.539, 0.891, -4.735], [-0.003, 8.883, -4.719], [-3.077, 8.884, -4.724], [1.538, 6.214, -4.719], [-1.538, 6.217, -4.715], [3.077, 3.55, -4.726], [0.002, 3.552, -4.723], [-1.538, 11.543, -2.832], [1.538, 0.888, -2.832], [0.0, 8.879, -2.832], [-3.076, 8.879, -2.832], [1.538, 6.215, -2.832], [-1.538, 6.215, -2.832], [3.076, 3.552, -2.832], [0.0, 3.552, -2.832], [0.0, 10.655, -2.209], [-3.076, 10.655, -2.209], [-3.076, 5.327, -2.209], [-1.538, 7.991, -2.209], [-1.538, 2.664, -2.209], [0.0, 5.327, -2.209], [0.0, 0.0, -2.209], [1.538, 2.664, -2.209], [0.0, 10.655, -0.315], [-3.076, 10.655, -0.315], [-3.076, 5.327, -0.315], [-1.538, 7.991, -0.315], [-1.538, 2.664, -0.315], [0.0, 5.327, -0.315], [0.0, 0.0, -0.315], [1.538, 2.664, -0.315], [-1.538, 11.543, 0.315], [1.538, 0.888, 0.315], [0.0, 8.879, 0.315], [-3.076, 8.879, 0.315], [1.538, 6.215, 0.315], [-1.538, 6.215, 0.315], [3.076, 3.552, 0.315], [0.0, 3.552, 0.315], [-1.538, 11.543, 2.203], [1.538, 0.888, 2.203], [0.0, 8.879, 2.203], [-3.076, 8.879, 2.203], [1.538, 6.215, 2.203], [-1.538, 6.215, 2.203], [3.076, 3.552, 2.203], [0.0, 3.552, 2.203], [-3.076, 12.431, 2.826], [0.0, 1.776, 2.826], [-1.538, 9.767, 2.826], [-4.614, 9.767, 2.826], [0.0, 7.103, 2.826], [-3.076, 7.103, 2.826], [1.538, 4.44, 2.826], [-1.538, 4.44, 2.826], [-3.078, 12.429, 4.729], [-0.001, 1.781, 4.733], [-1.547, 9.77, 4.729], [-4.624, 9.766, 4.718], [0.001, 7.109, 4.708], [-3.072, 7.094, 4.715], [1.543, 4.437, 4.716], [-1.522, 4.436, 4.722], [-1.538, 11.549, 5.383], [1.53, 0.886, 5.355], [-0.003, 8.886, 5.348], [-3.097, 8.864, 5.34], [1.537, 6.216, 5.318], [-1.519, 6.208, 5.349], [3.073, 3.548, 5.363], [0.021, 3.56, 5.388], [1.538, 6.228, 7.183], [-3.116, 8.842, 7.221], [-0.01, 8.884, 7.236], [1.521, 0.881, 7.244], [-1.506, 6.206, 7.24], [3.072, 3.549, 7.261], [-1.549, 11.556, 7.294], [0.042, 3.563, 7.308], [-1.53, 2.682, 7.788], [-3.101, 10.621, 7.793], [-3.065, 5.342, 7.78], [-1.556, 7.973, 7.792], [-0.017, 0.034, 7.926], [1.571, 2.625, 7.932], [-0.035, 10.629, 7.959], [0.039, 5.354, 7.955], [2.831, 5.625, 9.598], [-2.835, 10.354, 9.604], [-2.894, 5.037, 9.61], [-1.694, 8.288, 9.619], [-0.073, 0.41, 9.843], [1.636, 2.271, 9.852], [-0.354, 10.388, 9.921], [0.35, 5.604, 9.918], [-2.301, 6.662, 11.362], [0.012, 7.983, 11.437], [-4.359, 10.252, 11.464], [-0.254, 3.087, 11.461], [-2.139, 11.815, 11.484], [2.128, 4.201, 11.496], [-4.487, 7.825, 12.672], [-0.125, 5.507, 12.691], [-2.165, 9.171, 12.76], [2.174, 6.826, 12.78], [-0.353, 0.728, 12.943], [1.9, 1.96, 12.95], [-2.31, 6.668, 14.052], [-4.345, 10.184, 14.156], [-0.266, 3.148, 14.161], [0.001, 7.996, 14.165], [-2.037, 11.525, 14.196], [2.042, 4.468, 14.208], [-2.169, 9.079, 15.498], [1.92, 2.003, 15.564], [-0.14, 5.586, 15.492], [-4.47, 7.75, 15.491], [-0.379, 0.671, 15.56], [-2.437, 4.255, 15.509], [-4.35, 10.202, 16.875], [-0.264, 3.125, 16.878], [-2.305, 6.665, 16.859], [-2.033, 11.514, 16.881], [2.029, 4.479, 16.886], [0.0, 7.999, 16.886], [-4.47, 7.754, 18.246], [-0.379, 0.675, 18.216], [-2.446, 4.251, 18.249], [-2.168, 9.08, 18.239], [1.925, 2.002, 18.223], [-0.144, 5.577, 18.242], [-2.043, 11.534, 19.568], [2.042, 4.458, 19.57], [0.004, 7.998, 19.627], [-4.341, 10.182, 19.583], [-0.279, 3.146, 19.584], [-2.305, 6.669, 19.649], [-2.17, 9.102, 20.982], [1.938, 2.013, 20.873], [-0.131, 5.569, 20.986], [-4.456, 7.749, 21.028], [-0.37, 0.677, 20.865], [-2.444, 4.26, 21.029]]}, "structure_relaxed_in_r2scan": {"lattice_angstrom": [[4.614, 2.664, 0.0], [-6.152, 10.655, 0.0], [1.616, 1.823, 37.461]], "species": ["Zn", "Nb", "Nb", "Zn", "Zn", "Nb", "Zn", "Zn", "Zn", "Zn", "Zn", "Zn", "Zn", "Zn", "Zn", "Zn", "Nb", "Nb", "Si", "Si", "Si", "Si", "Si", "Si", "Si", "Si", "C", "C", "C", "C", "C", "C", "C", "C", "Si", "Si", "Si", "Si", "Si", "Si", "Si", "Si", "C", "C", "C", "C", "C", "C", "C", "C", "Si", "Si", "Si", "Si", "Si", "Si", "Si", "Si", "C", "C", "C", "C", "C", "C", "C", "C", "Si", "Si", "Si", "Si", "Si", "Si", "Si", "Si", "C", "C", "C", "C", "C", "C", "C", "C", "Si", "Si", "Si", "Si", "Si", "Si", "Si", "Si", "C", "C", "C", "C", "C", "C", "C", "C", "Si", "Si", "Si", "Si", "Si", "Si", "Si", "Si", "C", "C", "C", "C", "C", "C", "C", "C", "Si", "Si", "Si", "Si", "Si", "Si", "Si", "Si", "C", "C", "C", "C", "C", "C", "C", "C", "Si", "Si", "Si", "Si", "Si", "Si", "Si", "Si", "C", "C", "C", "C", "C", "C", "C", "C", "Si", "Si", "Si", "Si", "Si", "Si", "Si", "Si", "Zn", "Nb", "Zn", "Zn", "Nb", "Nb", "Zn", "Zn", "Zn", "Zn", "Zn", "Zn", "Nb", "Nb", "Nb", "Zn", "Zn", "Zn", "Zn", "Zn", "Zn", "Zn", "Zn", "Zn", "Zn", "Zn", "Zn", "Nb", "Nb", "Nb", "Zn", "Zn", "Zn", "Zn", "Zn", "Zn", "Zn", "Zn", "Zn", "Nb", "Nb", "Nb", "Zn", "Zn", "Zn", "Zn", "Zn", "Zn"], "cartesian_positions_angstrom": [[0.604, 7.457, -15.01], [0.452, 2.675, -15.171], [-3.613, 9.712, -15.17], [2.761, 3.983, -15.141], [-1.324, 11.058, -15.141], [-1.691, 6.129, -15.059], [-3.523, 12.176, -13.98], [-5.785, 10.87, -13.972], [-1.637, 3.529, -13.621], [-3.916, 7.477, -13.621], [0.644, 4.961, -13.45], [-1.536, 8.737, -13.447], [1.521, 7.984, -12.747], [-3.716, 9.926, -12.549], [0.584, 2.481, -12.55], [-0.851, 6.614, -12.471], [2.994, 3.618, -12.314], [-1.524, 11.443, -12.314], [-6.122, 10.674, -10.441], [-1.55, 2.74, -10.426], [-4.556, 7.947, -10.427], [0.008, 5.366, -10.417], [-1.502, 7.983, -10.418], [1.537, 7.993, -10.382], [1.479, 2.637, -10.34], [-3.13, 10.62, -10.34], [3.059, 3.564, -9.842], [-1.538, 11.526, -9.843], [-1.544, 6.214, -9.709], [0.007, 8.876, -9.738], [1.536, 6.226, -9.738], [-4.628, 11.536, -9.71], [-0.021, 3.586, -9.741], [-3.058, 8.847, -9.741], [3.068, 3.563, -7.908], [-1.534, 11.533, -7.908], [-1.542, 6.215, -7.847], [0.0, 8.876, -7.865], [1.533, 6.22, -7.865], [-4.626, 11.538, -7.85], [-0.02, 3.571, -7.862], [-3.071, 8.856, -7.863], [-3.07, 12.436, -7.282], [-4.619, 9.755, -7.258], [-0.014, 1.78, -7.258], [1.537, 4.436, -7.254], [-1.543, 9.771, -7.254], [-0.003, 7.104, -7.228], [-1.547, 4.44, -7.221], [-3.082, 7.098, -7.222], [-3.072, 12.434, -5.367], [-0.008, 1.776, -5.358], [-1.54, 9.771, -5.355], [-4.618, 9.761, -5.358], [-0.002, 7.103, -5.345], [-3.079, 7.101, -5.342], [1.539, 4.437, -5.355], [-1.542, 4.439, -5.341], [-1.541, 11.545, -4.723], [1.538, 0.889, -4.734], [-0.005, 8.88, -4.715], [-3.078, 8.882, -4.72], [1.535, 6.211, -4.715], [-1.54, 6.215, -4.711], [3.075, 3.549, -4.723], [0.001, 3.55, -4.72], [-1.538, 11.543, -2.832], [1.538, 0.888, -2.832], [0.0, 8.879, -2.832], [-3.076, 8.879, -2.832], [1.538, 6.215, -2.832], [-1.538, 6.215, -2.832], [3.076, 3.552, -2.832], [0.0, 3.552, -2.832], [0.0, 10.655, -2.209], [-3.076, 10.655, -2.209], [-3.076, 5.327, -2.209], [-1.538, 7.991, -2.209], [-1.538, 2.664, -2.209], [0.0, 5.327, -2.209], [0.0, 0.0, -2.209], [1.538, 2.664, -2.209], [0.0, 10.655, -0.315], [-3.076, 10.655, -0.315], [-3.076, 5.327, -0.315], [-1.538, 7.991, -0.315], [-1.538, 2.664, -0.315], [0.0, 5.327, -0.315], [0.0, 0.0, -0.315], [1.538, 2.664, -0.315], [-1.538, 11.543, 0.315], [1.538, 0.888, 0.315], [0.0, 8.879, 0.315], [-3.076, 8.879, 0.315], [1.538, 6.215, 0.315], [-1.538, 6.215, 0.315], [3.076, 3.552, 0.315], [0.0, 3.552, 0.315], [-1.538, 11.543, 2.203], [1.538, 0.888, 2.203], [0.0, 8.879, 2.203], [-3.076, 8.879, 2.203], [1.538, 6.215, 2.203], [-1.538, 6.215, 2.203], [3.076, 3.552, 2.203], [0.0, 3.552, 2.203], [-3.076, 12.431, 2.826], [0.0, 1.776, 2.826], [-1.538, 9.767, 2.826], [-4.614, 9.767, 2.826], [0.0, 7.103, 2.826], [-3.076, 7.103, 2.826], [1.538, 4.44, 2.826], [-1.538, 4.44, 2.826], [-3.08, 12.431, 4.73], [-0.001, 1.778, 4.734], [-1.547, 9.773, 4.727], [-4.622, 9.767, 4.717], [-0.001, 7.108, 4.706], [-3.074, 7.095, 4.712], [1.542, 4.434, 4.716], [-1.522, 4.437, 4.721], [-1.538, 11.553, 5.377], [1.531, 0.883, 5.355], [-0.005, 8.886, 5.34], [-3.095, 8.864, 5.334], [1.535, 6.217, 5.312], [-1.522, 6.209, 5.344], [3.072, 3.549, 5.363], [0.02, 3.558, 5.386], [1.539, 6.233, 7.171], [-3.11, 8.848, 7.21], [-0.009, 8.89, 7.224], [1.518, 0.886, 7.247], [-1.509, 6.209, 7.234], [3.071, 3.552, 7.263], [-1.552, 11.566, 7.287], [0.043, 3.562, 7.305], [-1.535, 2.69, 7.786], [-3.101, 10.624, 7.788], [-3.07, 5.349, 7.782], [-1.552, 7.976, 7.788], [-0.022, 0.042, 7.932], [1.572, 2.625, 7.935], [-0.031, 10.636, 7.941], [0.037, 5.358, 7.938], [2.776, 5.618, 9.584], [-2.793, 10.366, 9.587], [-2.936, 5.01, 9.604], [-1.676, 8.318, 9.606], [-0.085, 0.421, 9.862], [1.658, 2.258, 9.864], [-0.304, 10.412, 9.903], [0.312, 5.59, 9.9], [-2.303, 6.667, 11.338], [0.0, 8.006, 11.449], [-4.333, 10.197, 11.434], [-0.266, 3.125, 11.414], [-2.1, 11.764, 11.483], [2.116, 4.223, 11.485], [-4.462, 7.813, 12.733], [-0.139, 5.52, 12.723], [-2.153, 9.164, 12.78], [2.164, 6.832, 12.764], [-0.357, 0.716, 12.897], [1.904, 1.958, 12.896], [-2.303, 6.664, 14.067], [-4.338, 10.202, 14.137], [-0.269, 3.13, 14.128], [0.004, 7.996, 14.19], [-2.036, 11.544, 14.206], [2.042, 4.453, 14.204], [-2.166, 9.092, 15.523], [1.92, 2.009, 15.553], [-0.135, 5.564, 15.518], [-4.473, 7.766, 15.519], [-0.37, 0.674, 15.556], [-2.44, 4.238, 15.516], [-4.344, 10.199, 16.884], [-0.258, 3.135, 16.882], [-2.303, 6.667, 16.879], [-2.045, 11.54, 16.89], [2.054, 4.46, 16.889], [0.006, 7.997, 16.907], [-4.474, 7.769, 18.263], [-0.37, 0.678, 18.24], [-2.434, 4.235, 18.263], [-2.171, 9.095, 18.262], [1.929, 2.008, 18.239], [-0.133, 5.565, 18.261], [-2.029, 11.534, 19.591], [2.049, 4.47, 19.59], [-0.003, 7.994, 19.65], [-4.336, 10.204, 19.608], [-0.257, 3.137, 19.608], [-2.307, 6.664, 19.65], [-2.174, 9.091, 20.998], [1.943, 2.015, 20.896], [-0.138, 5.566, 20.998], [-4.461, 7.747, 21.029], [-0.371, 0.679, 20.895], [-2.446, 4.259, 21.028]]}}], "notes_on_the_results": {"notes": ["at hole barriers under 0.48 eV the Fermi level is inside r²SCAN's own valence band, whose holes may hold the barrier up", "the search could add or remove atoms at the chemical potentials given, as if from a reservoir, and the interface energy includes what that gained; had the two crystals been their only source, with pure elements left over, the same cells would give 2.00 J/m², or less if those elements reacted in turn"]}, "run_times": ["structure search with the learned potential PET-MAD, 3 runs (77 to 223 atoms): 475 to 1,218 s each on 16 vCPUs (AMD EPYC).", "r²SCAN relaxation in our DFT code, 3 runs (77 to 223 atoms): 138 to 435 s each on 16 vCPUs (AMD EPYC, Intel Xeon).", "r²SCAN single point in our DFT code (223 atoms): 961 s on 16 vCPUs (AMD EPYC).", "r²SCAN single point in our DFT code, 2 runs (77 to 202 atoms): 88 to 215 s each on 16 vCPUs (Intel Xeon)."]}